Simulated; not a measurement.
{"formula": "Ba2LaSbO6", "space_group": "C2/m", "property": "phonon spectrum", "method": {"name": "harmonic phonons by finite displacements in r²SCAN", "program": "The DFT code for the forces and phonopy 4.13 for the interpolation, with our own scripts for the force constants and sums", "known_error": "In our tests of r²SCAN on insulators without moments, the highest optical frequency at Γ, without any longitudinal shift, was typically 1.3% from the measured one (91 crystals) and the entropy at 298 K 1.2% (62), with nine in ten within about 6 and 4%, but one soft polar mode was 30% too low."}, "notes": ["The force constants are from frozen waves at 6 distinct wavevectors, on a superlattice that is at least 12 Å across.", "The LO–TO splitting is from Born charges and ε∞ found by perturbation theory with r²SCAN.", "The sums over the modes are given whether or not the crystal survives to each temperature, and leave out anharmonicity and thermal expansion.", "An instability between the calculated wavevectors could be missed, as could a weak one to a uniform strain.", "The Debye temperature is that of a Debye spectrum with the same mean frequency, and can lie far from the usual one, which rests on the sound waves.", "Wavevectors q are in the reciprocal axes of the conventional cell.", "The values leave out spin–orbit coupling.", "The remaining notes are on the crystal's structure and ground state.", "The gap in r²SCAN is typically 20 to 30% too narrow, by our tests."], "caution": "Some of these results are doubtful; see the notes after them.", "values": {"has_imaginary_modes": false, "highest_frequency_cm-1": 721, "optical_frequencies_at_gamma_cm-1": [41, 56, 96, 96, 97, 102, 104, 116, 159, 176, 177, 185, 218, 232, 262, 319, 322, 328, 356, 361, 369, 525, 528, 571, 574, 580, 721], "frequencies_at_zone_boundary_cm-1": {"q = (1, 0, 0)": [28, 64, 65, 80, 84, 101, 103, 109, 115, 124, 152, 170, 177, 189, 191, 239, 258, 264, 325, 341, 343, 353, 405, 423, 529, 566, 571, 578, 662, 708], "q = (0, 0, 1/2)": [50, 66, 71, 76, 78, 89, 91, 125, 125, 143, 145, 172, 172, 181, 183, 209, 260, 277, 325, 331, 338, 348, 403, 422, 507, 508, 584, 585, 700, 709], "q = (1/2, 1/2, 0)": [56, 71, 78, 80, 81, 93, 106, 126, 132, 145, 148, 169, 175, 178, 180, 245, 252, 264, 330, 337, 341, 353, 391, 410, 504, 513, 582, 588, 698, 710], "q = (1, 0, 1/2)": [57, 64, 76, 78, 81, 83, 87, 119, 132, 144, 152, 169, 172, 183, 184, 209, 258, 274, 327, 332, 343, 349, 400, 424, 507, 507, 584, 584, 699, 710], "q = (1/2, 1/2, 1/2)": [66, 67, 73, 73, 76, 93, 102, 105, 126, 130, 173, 173, 177, 177, 183, 238, 251, 266, 330, 334, 345, 345, 402, 427, 528, 569, 572, 575, 669, 704]}, "dispersion_cm-1": {"(ζ, 0, 0)": {"ζ = 0": [0, 0, 0, 41, 56, 96, 96, 97, 102, 115, 124, 159, 177, 185, 218, 228, 232, 265, 319, 328, 356, 361, 369, 409, 525, 528, 574, 580, 675, 721], "ζ = 1/2": [18, 47, 66, 84, 85, 87, 99, 101, 112, 113, 134, 176, 179, 185, 195, 229, 248, 262, 322, 334, 349, 362, 385, 412, 528, 538, 573, 579, 672, 716], "ζ = 1": [28, 64, 65, 80, 84, 101, 103, 109, 115, 124, 152, 170, 177, 189, 191, 239, 258, 264, 325, 341, 343, 353, 405, 423, 529, 566, 571, 578, 662, 708]}, "(0, ζ, 0)": {"ζ = 0": [0, 0, 0, 41, 56, 96, 96, 102, 104, 116, 123, 159, 176, 185, 214, 223, 245, 262, 322, 328, 356, 361, 369, 402, 525, 528, 571, 581, 679, 721], "ζ = 1/2*": [58, 65, 74, 80, 90, 98, 103, 117, 133, 142, 144, 164, 172, 181, 185, 251, 254, 257, 322, 333, 344, 359, 392, 409, 514, 533, 565, 593, 693, 708], "ζ = 1": [28, 64, 65, 80, 84, 101, 103, 109, 115, 124, 152, 170, 177, 189, 191, 239, 258, 264, 325, 341, 343, 353, 405, 423, 529, 566, 571, 578, 662, 708]}, "(0, 0, ζ)": {"ζ = 0": [0, 0, 0, 41, 56, 96, 96, 97, 102, 106, 129, 159, 177, 178, 218, 232, 235, 263, 319, 325, 356, 361, 369, 416, 525, 528, 574, 575, 680, 721], "ζ = 1/4*": [38, 46, 68, 76, 80, 87, 95, 99, 112, 118, 120, 162, 176, 178, 216, 223, 246, 268, 319, 325, 350, 358, 385, 421, 516, 516, 580, 581, 686, 719], "ζ = 1/2": [50, 66, 71, 76, 78, 89, 91, 125, 125, 143, 145, 172, 172, 181, 183, 209, 260, 277, 325, 331, 338, 348, 403, 422, 507, 508, 584, 585, 700, 709]}}, "density_of_states": {"bin_width_cm-1": 40, "percent_of_modes": [1, 13, 14, 10, 12, 3, 8, 0, 13, 2, 5, 0, 3, 4, 7, 0, 1, 6, 0]}, "mean_frequency_cm-1": 276, "mean_frequency_by_element_cm-1": {"Ba": 91, "La": 154, "Sb": 243, "O": 364}, "debye_temperature_of_the_mean_frequency_K": 530, "widest_gap_cm-1": 77, "branch_groups": [{"branches": 18, "range_cm-1": [0, 277], "kinetic_energy_percent": {"O": 41, "Ba": 33, "La": 16}}, {"branches": 6, "range_cm-1": [318, 427], "kinetic_energy_percent": {"O": 81, "Sb": 17}}, {"branches": 4, "range_cm-1": [504, 593], "kinetic_energy_percent": {"O": 97}}, {"branches": 2, "range_cm-1": [662, 721], "kinetic_energy_percent": {"O": 97}}], "zero_point_energy_meV_per_atom": 51.4, "vibrational_free_energy_meV_per_atom": {"50 K": 51, "100 K": 48, "200 K": 33, "298 K": 9, "600 K": -102, "1000 K": -306}, "vibrational_entropy_J_per_K_mol_atoms": {"50 K": 3.0, "100 K": 9.0, "200 K": 19.1, "298 K": 26.9, "600 K": 42.6, "1000 K": 54.9}, "isochoric_heat_capacity_J_per_K_mol_atoms": {"50 K": 5.8, "100 K": 11.5, "200 K": 17.8, "298 K": 20.8, "600 K": 23.7, "1000 K": 24.5}, "isochoric_specific_heat_at_298_K_J_per_g_K": 0.329, "mean_on_site_force_constant_N_per_m": {"Ba": 83, "La": 234, "Sb": 561, "O": 159}, "rms_displacement_along_one_axis_at_298_K_Å": null, "rms_displacement_along_one_axis_at_0_K_Å": null, "rms_displacement_by_axis_at_298_K_Å": null}, "structure": {"cell": {"a": 10.554, "b": 6.095, "c": 6.152, "beta": 125.24}, "sites": [["Ba", "4i", 0.2481, 0, 0.7441], ["La", "2a", 0, 0, 0], ["Sb", "2d", 0, 0.5, 0.5], ["O", "4i", 0.2721, 0, 0.2139], ["O", "8j", 0.0312, 0.2689, 0.3045]], "relaxed_in": "r²SCAN", "starting_structure": "a calculated one from the Materials Project"}, "ground_state": {"method": "r²SCAN", "program": "dft", "energy_above_hull_meV_per_atom": 0, "magnetic_order": "none"}, "notes_on_the_results": {"notes": ["No mode is imaginary at the wavevectors that were calculated. Between them the interpolation dips to 20i cm⁻¹ in a few modes, which is probably its own error. Calculated directly at q = (1/2, 0, 0), where it gave 19i, the lowest mode is 18 cm⁻¹.", "The optical frequencies at Γ are without the shift of the longitudinal modes, which takes none above the highest.", "The zone's boundary is listed only where a wave doubles the cell. The softest mode there has 52% of its kinetic energy on Ba and 48% on O. O moves furthest.", "The displacements are unsettled and may be far off, and the sums at 50 to 200 K are less sure than the rest, since they rest on the longest waves, which the interpolation makes too soft.", "The dispersion's lines are in the reciprocal axes of the conventional cell, and run from Γ up to the wave that doubles the primitive cell. A point with * is interpolated, which is least sure for the lowest branches, and can make a real mode imaginary. At ζ = 0 the longitudinal modes have their shift for that direction. Here the interpolation may well make the lowest modes too soft.", "The remaining notes are on the crystal's structure and ground state.", "The crystal's relaxation began in space group P2_1/c with 20 atoms in the primitive cell, and ended within 0.03 Å of the higher symmetry of space group C2/m."]}, "run_times": {"this_property": ["r²SCAN single point, 86 runs: from 12 s (10 atoms, 4×4×4 k-mesh) to 39 s (20 atoms, 32 k-points) on 4 vCPUs (AMD EPYC), summing to 37 min.", "r²SCAN single point, 9 runs (40 atoms, 18 k-points): 17 to 25 s each on 16 vCPUs (AMD EPYC), summing to 3.0 min.", "r²SCAN DFPT permittivity and Born charges with their ground state (10 atoms, 60 k-points, further k-points of its own for the field's response): 14 s on 16 vCPUs (AMD EPYC).", "phonopy, phonon spectrum and thermal properties from given force constants (10 atoms): 6 s on 4 vCPUs (AMD EPYC).", "phonopy, phonon density of states from given force constants (10 atoms): 3 s on 4 vCPUs (AMD EPYC).", "phonopy, phonon dispersion from given force constants (10 atoms): 2 s on 4 vCPUs (AMD EPYC).", "Together these used 3.3 vCPU-hours."]}}